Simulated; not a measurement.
{"formula": "TaRu", "space_group": "P4/mmm", "property": "surface energy and work function", "of": {"face": "(0 0 1)", "termination": "half a plane of Ru, with Ta at 1.70 Å beneath it as cut"}, "method": {"name": "r²SCAN on a slab", "program": "dft", "known_error": "In our r²SCAN tests, work functions were 0.2 eV too low on average and up to 0.7 (37 faces of 16 crystals), and five elements' mean surface energies within 21% of measurement; compounds' are untested."}, "notes": ["The surface stress is rough: in our test on one face of a metal, it went from 0.8 to 1.9 N/m with the mesh and the thickness.", "The cut leaves half of one plane on each side, and a face that ends in a whole plane can have very different values.", "The cut breaks 43.2 Ta–Ru (2.74 Å), 21.6 Ru–Ru (3.04 Å) and 10.8 Ta–Ta (3.39 Å) bonds per nm², for the two new faces together.", "The slab is bare and stoichiometric. A learned potential (PET-OMat) chose its cut and starting positions, from which r²SCAN relaxed it. A reconstruction may have been missed, and no other thickness was tried.", "The values leave out spin–orbit coupling.", "The remaining notes are on the crystal's structure and ground state.", "A real form can lie above another if it is made at high pressure or temperature. DFT can also misrank two forms, as r²SCAN puts rutile above anatase, and hcp Co above bcc."], "caution": "The crystal's structure or ground state is in some doubt; see the notes after the results.", "values": {"surface_energy_J_per_m2": 2.61, "work_function_eV": 3.92, "tensile_surface_stress_averaged_over_directions_N_per_m": 2.5, "outer_atoms_move_out_from_slab_middle_A": {"Ru": -0.29}}, "structure": {"cell": {"a": 3.044, "c": 3.393}, "sites": [["Ta", "1a", 0, 0, 0], ["Ru", "1d", 0.5, 0.5, 0.5]], "relaxed_in": "r²SCAN", "starting_structure": "a measured one from the Crystallography Open Database", "slab": {"atoms": 20, "thickness_A": 17.0, "surface_cell": {"a": 4.3, "b": 4.3, "gamma": 90.0}}}, "ground_state": {"method": "r²SCAN", "program": "dft", "energy_above_hull_meV_per_atom": 76, "magnetic_order": "none"}, "notes_on_the_results": {"notes": ["The remaining notes are on the crystal's structure and ground state.", "The crystal lies 76 meV per atom above another structure of this formula, one from our own calculations in space group P2/m."]}, "run_times": {"this_property": ["The learned potential PET-OMat, screening and relaxations of candidate slabs, 3 runs (at most 112 atoms): from 17 s (1 face) to 54 s (12 faces) on 16 vCPUs (AMD EPYC), summing to 91 s.", "r²SCAN relaxation in a fixed cell, 4 runs (cell with vacuum): from 25 s (14 atoms, 96 k-points, 4 steps) to 51 s (20 atoms, 64 k-points, 3 steps) on 16 vCPUs (AMD EPYC), summing to 2.6 min.", "r²SCAN single point, 3 runs (cell with vacuum): from 10 s (14 atoms, 216 k-points) to 66 s (20 atoms, 144 k-points) on 16 vCPUs (AMD EPYC), summing to 92 s.", "r²SCAN single point, 5 runs: from 14 s (4 atoms, 3,380 k-points) to 2.7 min (10 atoms, 288 k-points, cell with vacuum) on 4 vCPUs, summing to 4.8 min.", "Together these used 1.8 vCPU-hours.", "These runs were for 4 cuts of its faces together."]}}